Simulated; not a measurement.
{"formula": "ScMg", "space_group": "Pm-3m", "property": "magnetic ground state among collinear orders", "method": {"name": "r²SCAN", "program": "dft", "known_error": "On metals with no moment on V to Ni or in an f shell in our tests, it told rightly whether a magnet has a net moment or is an antiferromagnet in 4 of 7, gave moments to 7 of 18 that have no magnetic order, and made weak magnets' moments several times too large. Its competing phases and elements may have used any of our builds. Put on one zero, their energies agreed within 0.13 meV per atom in nine of ten, but about one magnetic run in fifty ended in another state."}, "notes": ["The moments are spins alone, and a site's is that within a sphere whose radius is about 0.4 of its atom's shortest bond."], "caution": "Some of these results are doubtful; see the notes after them.", "structure": {"cell": {"a": 3.598}, "sites": [["Sc", "1a", 0, 0, 0], ["Mg", "1b", 0.5, 0.5, 0.5]], "relaxed_in": "r²SCAN", "starting_structure": "a calculated one from the Open Quantum Materials Database"}, "values": {"magnetic_order": "antiferromagnetic", "kind_of_order_is_decided_in_this_method": false, "net_moment_μB_per_formula_unit": 0.0, "site_moments_μB": {"Sc": [0.19, -0.19]}, "list_of_orders": [{"order": "the ground state's order (spins opposed in half of the Sc–Sc pairs at 3.59 Å and none at 3.61 Å)", "energy_meV_per_magnetic_atom": -2.5}, {"order": "parallel spins (0.1 μB on Sc)", "energy_meV_per_magnetic_atom": -2.4}, {"order": "spins opposed in none of the Sc–Sc pairs at 3.59 Å and all at 3.61 Å", "energy_meV_per_magnetic_atom": -2.1}, {"order": "no moments", "energy_meV_per_magnetic_atom": 0}]}, "ground_state": {"method": "r²SCAN", "program": "dft", "energy_above_hull_meV_per_atom": 0}, "notes_on_the_results": {"notes": ["By their coarse meshes of k-points, the list's energies can be several meV off.", "The crystal's relaxation began in space group Pmma with 4 atoms in the primitive cell, and ended within 0.03 Å of the higher symmetry of space group Pm-3m.", "The magnetic order is undecided, since the lowest states are too close to rank with confidence. The values are for one of them. Spins are parallel out to 3.58 Å, and opposed in half of the Sc–Sc pairs at 3.61 Å and in half at 5.08 Å. The spins form alternating (100) layers, 3.6 Å apart. DFT often gives a metal weak moments that the real one lacks, so this one's may not be real.", "This is the lowest state found from nine collinear starts. The list's distances and energies, per Sc, are from rougher runs with fewer k-points, on the structure relaxed from parallel spins. With the two compared states relaxed and with the full k-points, this state lies 2.9 meV per Sc below the state without moments.", "In its magnetic order, a distortion strains the crystal by up to 0.7%, which is averaged out in the structure that is given."]}}